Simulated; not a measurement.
{"formula": "NaCoNp2O8", "space_group": "Cmmm", "property": "magnetic ground state among collinear orders", "method": {"name": "r²SCAN", "program": "dft", "known_error": "On compounds of Ce, Yb and the actinides in our tests, it told rightly whether a magnet has a net moment or is an antiferromagnet in 29 of 41, and gave moments to 30 of 43 that have no magnetic order."}, "notes": ["The moments are spins alone, and a site's is that within a sphere whose radius is about 0.4 of its atom's shortest bond.", "A label such as O2 counts that element's sites, in the structure's order.", "The values with spin–orbit coupling rest on a further run, with no atom moved and the spins started along c. All the others leave it out. A small change in an actinide's spin doesn't show that the coupling matters little.", "A partly filled 5f shell has several states in r²SCAN, and a calculation can end in one that is up to 0.1 eV per atom above the lowest, with another gap and another ranking of the magnetic orders.", "The moments on neptunium are the spins alone, without the orbital moment, which opposes the spin and is usually as large or larger. The real moments on neptunium, and their order, may be quite different, or they may vanish.", "r²SCAN puts the filled 5f levels of neptunium too high and the empty ones too low, so the real gap may be much wider than r²SCAN's, as it was by 1.5 to 2 eV in our tests of three dioxides."], "caution": "Some of these results are doubtful; see the notes after them.", "structure": {"cell": {"a": 6.56, "b": 6.671, "c": 6.962}, "sites": [["Na", "2a", 0, 0, 0], ["Co", "2d", 0, 0, 0.5], ["Np", "4l", 0, 0.5, 0.2495], ["O", "4i", 0, 0.3198, 0], ["O", "4j", 0, 0.2807, 0.5], ["O", "8o", 0.2131, 0, 0.2702]], "relaxed_in": "r²SCAN", "starting_structure": "a calculated one from the Alexandria database"}, "values": {"magnetic_order": "ferromagnetic", "kind_of_order_is_decided_in_this_method": false, "net_moment_μB_per_formula_unit": 6.0, "magnetisation_T": 0.46, "site_moments_μB": {"Co": 2.84, "Np": 0.97, "O2": 0.17, "O1": -0.06}, "with_spin_orbit": {"sizes_of_spin_moments_μB": {"Co": 2.83, "Np": 0.88, "O": {"from": 0.02, "to": 0.17}}, "net_spin_moment_μB_per_formula_unit": 5.8}, "without_it_on_the_same_k_points": {"sizes_of_spin_moments_μB": {"Co": 2.84, "Np": 0.97, "O": {"from": 0.02, "to": 0.17}}, "net_spin_moment_μB_per_formula_unit": 6.0}, "list_of_orders": [{"order": "parallel spins (0.6 μB on Np)", "energy_meV_per_magnetic_atom": 0}, {"order": "spins opposed in none of the Co–Co pairs at 4.70 Å and all at 6.94 Å (0.6 μB on Np)", "energy_meV_per_magnetic_atom": 0.7}, {"order": "spins opposed in all of the Co–Co pairs at 4.70 Å and none at 6.94 Å (0.6 μB on Np)", "energy_meV_per_magnetic_atom": 1.0}, {"order": "parallel spins on Co with Np opposed (0.5 μB on Np)", "energy_meV_per_magnetic_atom": 5.5}]}, "ground_state": {"method": "r²SCAN", "program": "dft", "energy_above_hull_meV_per_atom": 120}, "notes_on_the_results": {"notes": ["By their coarse meshes of k-points, the list's energies can be several meV off.", "The crystal's relaxation began in space group C2/m with 12 atoms in the primitive cell, and ended within 0.03 Å of the higher symmetry of space group Cmmm.", "The magnetic order is undecided, since the lowest states are too close to rank with confidence. One of them has opposed spins and no net moment, and the values are for another.", "This is the lowest state found from 22 collinear starts. The list's distances and energies, per Co or Np atom, are from rougher runs with fewer k-points, on one structure from earlier in the search, far from the final one. With the two compared states relaxed and with the full k-points, the best other state lies within 0.1 meV per Co or Np atom of it. The list leaves out further states, from +6.4 up."]}}